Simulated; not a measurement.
{"formula": "NH4CdCl3", "space_group": "Pnma", "property": "lattice thermal conductivity", "of": {"temperature_K": 300}, "method": {"name": "harmonic phonons by finite displacements in r²SCAN+rVV10", "program": "Our DFT code for the forces and phonopy 4.13 for the interpolation, with our own scripts for the force constants and sums", "known_error": "In our tests of r²SCAN, 11 of 136 crystals with a measured structure had an imaginary mode, and in 7 crystals whose lowest mode was at 20i to 73i cm⁻¹, VASP's lay within 9 cm⁻¹ of it."}, "notes": ["The remaining notes are on the crystal's structure and ground state.", "The gap in r²SCAN+rVV10 is typically 20 to 30% too narrow, by our tests."], "caution": "Some of these results are doubtful; see the notes after them.", "structure": {"cell": {"a": 9.013, "b": 3.988, "c": 14.549}, "sites": [["N", "4c", 0.059, 0.25, 0.1762], ["H", "4c", 0.0282, 0.25, 0.1084], ["H", "4c", 0.4653, 0.25, 0.2841], ["H", "8d", 0.1227, 0.0445, 0.1923], ["Cd", "4c", 0.3347, 0.25, 0.9421], ["Cl", "4c", 0.2209, 0.25, 0.7826], ["Cl", "4c", 0.3309, 0.25, 0.5034], ["Cl", "4c", 0.4752, 0.25, 0.102]], "relaxed_in": "r²SCAN+rVV10", "starting_structure": "a calculated one from the Materials Project"}, "values": {"conductivity_W_per_m_K": null}, "ground_state": {"method": "r²SCAN+rVV10", "program": "our DFT code", "energy_above_hull_meV_per_atom": 0, "magnetic_order": "none"}, "notes_on_the_results": {"notes": ["No conductivity was calculated, since the Boltzmann equation needs every phonon to be real.", "There are imaginary modes at 8 of the 8 wavevectors that were calculated. The lowest calculated mode is 171i cm⁻¹ at Γ. It has 100% of its kinetic energy on H. H moves furthest. So the crystal would distort at 0 K, unless zero-point motion prevents it. Heat can make such a structure stable, which harmonic phonons can't show."]}, "run_times": {"this_property": ["Our DFT code, r²SCAN+rVV10 single point, 146 runs: from 12 s (36 atoms, 32 k-points) to 53 s (72 atoms, 16 k-points) on 16 vCPUs, summing to 65 min.", "Our DFT code, r²SCAN DFPT permittivity and Born charges with their ground state (36 atoms, 20 k-points, further k-points of its own for the field's response): 25 s on 16 vCPUs (AMD EPYC).", "phonopy, phonon spectrum and thermal properties from given force constants (36 atoms): 9 s on 4 vCPUs (AMD EPYC).", "phonopy, phonon density of states from given force constants (36 atoms): 3 s on 4 vCPUs (AMD EPYC).", "Together these used 18 vCPU-hours."]}}